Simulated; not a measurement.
{"formula": "Cu2AuAlS4", "space_group": "I-42m", "property": "plasma frequency and Fermi velocity", "method": {"name": "r²SCAN", "program": "The DFT code and BoltzTraP2 26.3.1", "known_error": "In our tests on 28 metals, its plasma frequencies missed the measured ones by 13% in the median and were mostly too high, most of all in the magnets Fe and FeSn, at 1.7 and 2.6 times the measured."}, "notes": ["BoltzTraP2 interpolated the bands from 153 irreducible k-points. The sums over the Fermi surface are at 300 K, without spin–orbit coupling. The plasma frequency is Drude's, unscreened. All electrons are taken to have one mean free path λ, which isn't calculated. Correlations that make electrons heavier are left out.", "These are the figures of the magnetic order that is given, and can change much with that order."], "caution": "The crystal's structure or ground state is in some doubt; see the notes after the results.", "structure": {"cell": {"a": 5.392, "c": 10.474}, "sites": [["Cu", "4d", 0, 0.5, 0.25], ["Au", "2a", 0, 0, 0], ["Al", "2b", 0, 0, 0.5], ["S", "8i", 0.2349, 0.2349, 0.3682]], "relaxed_in": "r²SCAN", "starting_structure": "a calculated one from the Alexandria database"}, "values": {"plasma_frequency_eV": 2.81, "rms_fermi_velocity_1e5_m_per_s": 2.64, "resistivity_times_mean_free_path_1e-16_ohm_m2": 19.0, "lowest_plasma_frequency_eV": 2.71, "highest_plasma_frequency_eV": 2.86, "resistivity_times_mean_free_path_along_best_axis_1e-16_ohm_m2": 17.9, "resistivity_times_mean_free_path_along_worst_axis_1e-16_ohm_m2": 21.5, "spin_polarisation_of_current_percent": 0}, "ground_state": {"method": "r²SCAN", "program": "dft", "energy_above_hull_meV_per_atom": 99, "magnetic_order": "ferromagnetic", "kind_of_order_is_decided_in_this_method": false}, "notes_on_the_results": {"notes": ["The plasma frequency is 2.86 eV in the ab plane and 2.71 along c, with a root mean square of 2.81.", "The resistivity times λ is 17.9 × 10⁻¹⁶ Ω m² in the ab plane and 21.5 along c, with a harmonic mean of 19.0.", "The mean plasma frequency is 1.99 eV for the majority spin and 1.98 eV for the minority spin, which add in squares. In these sums the two spins have 0.47 and 0.36 states per eV and atom, with root-mean-square velocities of 2.49 and 2.83 × 10⁵ m/s. With one relaxation time, the current's spin polarisation is 0%.", "The remaining notes are on the crystal's structure and ground state.", "The magnetic order is undecided, since the lowest states are too close to rank with confidence. DFT often gives a metal weak moments that the real one lacks, so this one's may not be real.", "The moments vanish in a run with spin–orbit coupling, so the magnetic order that is given may exist only without it."]}, "run_times": {"this_property": ["r²SCAN single point with band energies, 3 runs (8 atoms, 600 k-points, spin-polarised): from 17 s (bands at 50 k-points) to 66 s (bands at 320 k-points) on 16 vCPUs (Intel Xeon), summing to 2.0 min.", "BoltzTraP2, band interpolation and Boltzmann transport, 2 runs (8 atoms, 9 bands): 3 s (50 irreducible k-points) and 3 s (153 irreducible k-points) on 4 vCPUs (AMD EPYC).", "Together these used 33 vCPU-minutes."]}}